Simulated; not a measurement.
{"formula": "PrTbNBr3", "space_group": "C2/m", "property": "refractive index and optical absorption", "method": {"name": "r²SCAN+rVV10 by independent particles, moved to HSE06's gap, without excitons, local fields, phonons or spin–orbit coupling", "program": "our DFT code", "known_error": "We have no test with 4f electrons held in the core, and in our tests on 54 other crystals with direct gaps over 1.2 eV, it missed the refractive index measured below the gap by 3% on average."}, "notes": ["The 4f electrons of Pr and Tb are held in the core, so every transition from or to them is missing, and the real crystal can absorb light below these onsets.", "The onsets share the error of HSE06's gap. In our tests on six semiconductors with 4f electrons in the core, HSE06's gap was narrower than the measured one, mostly an edge of absorption, by 0.35 eV on average and by up to 0.6.", "Coordinates of k are in the reciprocal axes of the conventional cell.", "The remaining notes are on the crystal's structure and ground state.", "Pr and Tb are calculated as trivalent, with their 4f electrons held in the core, so those moments and levels are left out. Their PAW files are pslibrary's, regenerated with an added f projector that was set by agreement with VASP.", "The gap in r²SCAN+rVV10 is usually too narrow, but the 4f levels that are left out, above all Pr's and Tb's, can really lie inside a wide gap, and make the real one narrower still."], "caution": "The crystal's structure or ground state is in some doubt; see the notes after the results.", "structure": {"cell": {"a": 16.808, "b": 3.989, "c": 11.168, "beta": 119.91}, "sites": [["Pr", "4i", 0.1347, 0, 0.2878], ["Tb", "4i", 0.4176, 0, 0.0439], ["N", "4i", 0.4291, 0, 0.8513], ["Br", "4i", 0.0557, 0, 0.7489], ["Br", "4i", 0.2241, 0, 0.1118], ["Br", "4i", 0.3424, 0, 0.4834]], "relaxed_in": "r²SCAN+rVV10", "starting_structure": "a calculated one from the Open Quantum Materials Database"}, "values": {"refractive_index_at_long_wavelengths": 2.08, "electronic_permittivity": 4.33, "refractive_index_at_589_nm": 2.15, "refractive_index_at_589_nm_by_polarisation": {"at 21° from a": 2.11, "along b": 2.16, "at 51° from c": 2.18}, "birefringence_at_long_wavelengths": 0.062, "birefringence_at_589_nm": 0.075, "abbe_number": 21, "onset_of_direct_absorption_at_1_per_μm_eV": 3.41, "onset_above_band_gap_eV": 0.68, "onset_of_direct_absorption_at_10_per_μm_eV": 4.1, "direct_absorption_at_589_nm_per_μm": 0, "efficiency_of_an_ideal_solar_cell_0.5_μm_thick_by_direct_absorption_percent": 1.2}, "ground_state": {"method": "r²SCAN+rVV10", "program": "our DFT code", "energy_above_hull_meV_per_atom": 20, "magnetic_order_without_4f_moments": "none"}, "notes_on_the_results": {"notes": ["Every transition is moved up by 0.72 eV, which makes the least direct gap 3.37 eV, as in HSE06. The band gap in HSE06 is 2.73 eV, and without phonons nothing is absorbed between the two.", "The transition across r²SCAN+rVV10's least direct gap, at the zone-boundary point k = (1, 0, 0), is forbidden or nearly so: its Kane energy 2|p|²/m is under 0.01 eV. The first transition at that point whose mean Kane energy is 1 eV or more lies 0.48 eV higher.", "Some polarisation reaches 1 per μm at 3.38 eV, and at 3.52 eV all of them do, a spread of 0.15 eV. The first polarisation lies at 7° from a and the last along b, 90° apart.", "Up to 10 eV, the mean ε₂, smoothed by 0.1 eV, has peaks of 1.2 at 4.2 eV, 4.4 at 5.9 eV and 6.8 at 8.5 eV.", "Sunlight (AM1.5G) offers 3.7 mA/cm² above the band gap of 2.73 eV, of which a film 500 nm thick on a mirror, with no reflection at its front, absorbs 0.5 by direct transitions. With only the radiative loss of a perfect absorber with that gap, a film's efficiency would be 1.2%. With so indirect a gap a real film also absorbs with a phonon's help, as silicon does, and could be far more efficient.", "The remaining notes are on the crystal's structure and ground state.", "The crystal's strongest bonds, judged by their lengths, formed layers before its relaxation, and now form a three-dimensional network."]}, "run_times": {"this_property": ["Our DFT code, HSE06 single point with band energies (12 atoms, 36 k-points, bands at 3 k-points): 2.7 min on 16 vCPUs (Intel Xeon).", "Our DFT code, r²SCAN+rVV10 single point with independent-particle optics (12 atoms, 60 k-points, 15-point k-mesh for the optics, 127 bands, k·p interpolation between the k-points): 1.9 min on 4 vCPUs (Intel Xeon).", "Our DFT code, r²SCAN+rVV10 single point with independent-particle optics (12 atoms, 60 k-points, 1 k-point for the optics, 46 empty bands): 58 s on 4 vCPUs (Intel Xeon).", "Together these used 54 vCPU-minutes."]}}